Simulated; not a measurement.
{"formula": "MnTaNbO6", "space_group": "P4_2nm", "property": "lattice thermal conductivity", "of": {"temperature_K": 300}, "method": {"name": "harmonic phonons by finite displacements in r²SCAN+U", "program": "Our DFT code for the forces and phonopy 4.13 for the interpolation, with our own scripts for the force constants and sums", "known_error": "In our tests of r²SCAN, 11 of 136 crystals with a measured structure had an imaginary mode, and in 7 crystals whose lowest mode was at 20i to 73i cm⁻¹, VASP's lay within 9 cm⁻¹ of it."}, "notes": ["Its magnetic state has less symmetry than its space group, as has any distortion that comes with it, which can split modes, and where it makes two kinds of one named point, the softer is listed.", "The values leave out spin–orbit coupling.", "The remaining notes are on the crystal's structure and ground state.", "In our tests on oxides of divalent Mn or Ni, the gap in r²SCAN with a U was mostly too narrow, by up to 1.8 eV.", "r²SCAN+U can choose the wrong magnetic order, or give one to a crystal that really has none."], "caution": "Some of these results are doubtful; see the notes after them.", "structure": {"cell": {"a": 4.778, "c": 9.315}, "sites": [["Mn", "2a", 0, 0, 0], ["Ta", "2a", 0, 0, 0.3328], ["Nb", "2a", 0, 0, 0.6676], ["O", "4c", 0.1854, 0.1854, 0.4995], ["O", "4c", 0.2066, 0.2066, 0.1813], ["O", "4c", 0.207, 0.207, 0.8187]], "relaxed_in": "r²SCAN+U (U = 1.7 eV on Mn)", "starting_structure": "a calculated one from the Alexandria database"}, "values": {"conductivity_W_per_m_K": null}, "ground_state": {"method": "r²SCAN+U", "program": "our DFT code", "energy_above_hull_meV_per_atom": 25, "magnetic_order": "antiferromagnetic"}, "notes_on_the_results": {"notes": ["No conductivity was calculated, since the Boltzmann equation needs every phonon to be real.", "There are imaginary modes at 4 of the 8 wavevectors that were calculated. The lowest calculated mode is 43i cm⁻¹ at M. It has 62% of its kinetic energy on Ta and 38% on Nb, and moves the atoms mostly perpendicular to c. So the crystal would distort at 0 K, unless zero-point motion prevents it. Heat can make such a structure stable, which harmonic phonons can't show.", "The remaining notes are on the crystal's structure and ground state.", "Another structure of this formula, one from the Materials Project in space group P2_12_12, lies 25 meV per atom below the crystal."]}, "run_times": {"this_property": ["Our DFT code, r²SCAN+U single point, 245 runs (spin-polarised): from 28 s (36 atoms, 64 k-points) to 2.6 min (72 atoms, 32 k-points) on 16 vCPUs (AMD EPYC), summing to 4.2 h.", "Our DFT code, PBEsol+U single point (36 atoms, 24 k-points, spin-polarised): 42 s on 4 vCPUs (AMD EPYC).", "Our DFT code, PBEsol+U single point (36 atoms, 90 k-points, spin-polarised): 32 s on 16 vCPUs (AMD EPYC).", "Our DFT code, PBEsol+U relaxation (36 atoms, 24 k-points, spin-polarised, 5 steps): 19 s on 16 vCPUs (AMD EPYC).", "Our DFT code, PBEsol+U single point with band energies, 2 runs (36 atoms, 90 k-points, spin-polarised): 33 s (bands at 5 k-points) and 74 s (bands at 67 k-points) on 16 vCPUs (AMD EPYC).", "Our DFT code, PBEsol+U DFPT permittivity and Born charges with their ground state (36 atoms, 32 k-points, further k-points of its own for the field's response, spin-polarised): 91 s on 16 vCPUs (AMD EPYC).", "phonopy, phonon spectrum and thermal properties from given force constants (18 atoms): 6 s on 4 vCPUs (AMD EPYC).", "phonopy, phonon density of states from given force constants (18 atoms): 3 s on 4 vCPUs (AMD EPYC).", "Together these used 68 vCPU-hours."]}}